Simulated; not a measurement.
{"formula": "KCuPuBr5", "space_group": "C2/c", "property": "magnetic ordering temperature, exchange couplings and magnons", "method": {"name": "r²SCAN+U (U = 1 eV on Pu) fit to collinear orders' energies, with a classical Monte Carlo", "program": "The DFT code and UppASD 6.0.2", "known_error": "Our tests had too few crystals with such spins to give its error."}, "notes": ["These values belong to the calculated collinear order, which may well not be the real one, and another order would have others.", "The couplings are from the energies of collinear orders, with the relaxed crystal held. 14 runs were made, in cells of up to 32 atoms. The k-meshes have 8 to 27 points.", "The Curie–Weiss temperature is much rougher than an ordering temperature, and can have the wrong sign where couplings compete.", "With the same couplings, quantum spins S would have mean-field and Curie–Weiss temperatures (S + 1)/S times as large as these classical ones.", "With a U the couplings and magnons may still be too strong. Classical spins order too low, which can hide that in the temperature.", "The remaining notes are on the crystal's structure and ground state.", "r²SCAN binds monovalent Cu in halides too weakly against divalent Cu and the metal, by 0.3 to 0.5 eV for each Cu atom in our tests against measurement. So it makes the real CuCl, CuBr and CuI unstable, and halides with less Cu too stable.", "r²SCAN+U can choose the wrong magnetic order, or give one to a crystal that really has none."], "caution": "Some of these results are doubtful; see the notes after them.", "values": {"curie_temperature_K": null}, "structure": {"cell": {"a": 9.253, "b": 12.319, "c": 10.527, "beta": 113.19}, "sites": [["K", "4e", 0, 0.3648, 0.25], ["Cu", "4e", 0, 0.6915, 0.25], ["Pu", "4a", 0, 0, 0], ["Br", "4e", 0, 0.0986, 0.25], ["Br", "8f", 0.1273, 0.205, 0.6263], ["Br", "8f", 0.1835, 0.4249, 0.936]], "relaxed_in": "r²SCAN+U (U = 1 eV on Pu)", "starting_structure": "a calculated one from the Alexandria database"}, "ground_state": {"method": "r²SCAN+U", "program": "dft", "energy_above_hull_meV_per_atom": 46, "magnetic_order": "ferromagnetic", "kind_of_order_is_decided_in_this_method": false}, "notes_on_the_results": {"notes": ["Because of the f moments of Pu, none of the figures below is given as a value.", "They are fitted to E = −Σ J e·e over pairs of unit vectors, so a positive J favours parallel spins. There are 6 couplings, out to 9.3 Å, which take in those of longer bonds. Of the couplings, 2 are too small to tell from none, and taken as none. The fit misses the energies by 0.01 meV per spin, where those energies span 2.7 meV per spin. The spins are Pu 5.0 μB, by the orders' net moments. Spin–orbit coupling is left out, and the functional describes the f moments of Pu badly, so what follows may be far from the truth.", "The chief couplings in meV, each with the first atom's number of such neighbours: Pu–Pu +1.28 (2 at 5.26 Å), +0.03 (2 at 7.70 Å), −0.01 (4 at 8.24 Å), +0.03 (2 at 8.66 Å).", "All of one atom's couplings add up to: Pu +2.67 meV.", "In the model this order is stable against every small turn, so no spiral, canting or other order lies lower.", "In a classical Monte Carlo (UppASD) it orders at 2.7 K, against 10 K in mean field. In one direction its order has next to no stiffness, since its layers or chains are hardly coupled or since couplings cancel, and a lone layer or chain of such spins never quite orders. So the Monte Carlo's figure is only an estimate: the temperature at which the order spreads across the finite sample that was simulated, or across one of its layers. Whether and where the real crystal orders would depend on its anisotropy and on quantum fluctuations, which are left out. The Curie–Weiss temperature is +10 K for these classical spins.", "Magnons, by UppASD's linear spin-wave theory without anisotropy: their band is 2.2 meV wide, and the stiffness D of ħω = Dq² is 1.6 meV Å², the geometric mean of three principal values that run from 0.26 to 14. That is an exchange stiffness A of 0.01 pJ/m.", "The remaining notes are on the crystal's structure and ground state.", "The ground state's moments on plutonium are the spins alone, without the orbital moments that spin–orbit coupling brings. The real moments on plutonium, and their order, may be quite different, or they may vanish.", "The magnetic order is undecided, since the lowest states are too close to rank with confidence."]}, "run_times": {"this_property": ["r²SCAN+U single point, 13 runs (spin-polarised): from 74 s (16 atoms, 3×3×3 k-mesh) to 3.3 min (32 atoms, 12 k-points) on 16 vCPUs, summing to 27 min.", "r²SCAN+U single point (16 atoms, 3×3×3 k-mesh, spin-polarised): 3.1 min on 4 vCPUs (Intel Xeon).", "UppASD, classical Heisenberg Monte Carlo temperature scan with the model's ground state and spin waves (2 spins and 10 couplings per cell, supercells of some thousands of spins): 20 s on 16 vCPUs (AMD EPYC).", "Together these used 7.6 vCPU-hours."]}}